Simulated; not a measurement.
{"formula": "InSb", "space_group": "Cmcm", "property": "band gap", "method": {"name": "HSE06, without phonons or spin–orbit coupling, but for the values that name the coupling", "program": "dft", "known_error": "In our tests HSE06 closed several narrow gaps, of up to 0.3 eV, and an optical one of 0.75 eV. A zero can also be false where the real crystal has a lower symmetry."}, "notes": ["The remaining notes are on the crystal's structure and ground state.", "A real form can lie above another if it is made at high pressure or temperature. DFT can also misrank two forms, as r²SCAN puts rutile above anatase, and hcp Co above bcc."], "values": {"band_gap_eV": 0.0, "band_gap_with_spin_orbit_eV": 0.0}, "measured": ["Measured on InSb (cubic, F-43m): band gap 0.18 eV (300 K).", "Measured on InSb (sphalerite, F-43m): band gap 0.18 eV (at Γ).", "Measured on InSb (zincblende, F-43m): band gap 0.18 eV (298 K)."], "structure": {"cell": {"a": 6.008, "b": 6.187, "c": 18.025}, "sites": [["In", "4c", 0, 0.0578, 0.25], ["In", "8f", 0, 0.4285, 0.0891], ["Sb", "4c", 0, 0.5555, 0.25], ["Sb", "8f", 0, 0.0714, 0.5759]], "relaxed_in": "r²SCAN+rVV10", "starting_structure": "a calculated one from the Materials Project"}, "ground_state": {"method": "r²SCAN+rVV10", "program": "dft", "energy_above_hull_meV_per_atom": 136, "band_gap_eV": 0.0, "band_gap_with_spin_orbit_eV": 0.0, "magnetic_order": "none"}, "notes_on_the_results": {"notes": ["When HSE06 is made self-consistent with spin–orbit coupling, there is still no gap.", "The remaining notes are on the crystal's structure and ground state.", "The crystal lies 136 meV per atom above another structure of this formula, a measured one (COD 9008853) in space group F-43m."]}, "run_times": {"this_property": ["HSE06 single point with band energies (12 atoms, 50 k-points, bands at 6 k-points): 4.1 min on 16 vCPUs (AMD EPYC).", "r²SCAN+SOC single point with band energies (12 atoms, 100 k-points, with a search for the band edges over many further k-points): 12 min on 16 vCPUs (AMD EPYC).", "HSE06+SOC single point with band energies (12 atoms, 50 k-points, bands at 3 k-points): 23 min on 32 vCPUs (AMD EPYC).", "r²SCAN single point (12 atoms, 32 k-points): 7 s on 4 vCPUs (AMD EPYC).", "r²SCAN single point (12 atoms, 256 k-points): 11 s on 16 vCPUs (AMD EPYC).", "r²SCAN single point with band energies (12 atoms, 196 k-points, bands at 146 k-points): 24 s on 16 vCPUs (AMD EPYC).", "Together these used 17 vCPU-hours."]}}